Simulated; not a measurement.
{"formula": "Sc3PN", "space_group": "Cmcm", "property": "surface energy and work function", "of": {"face": "(0 0 1)", "termination": "half a plane of ScP, with Sc at 1.64 Å beneath it as cut"}, "method": {"name": "r²SCAN on a slab", "program": "dft", "known_error": "In our r²SCAN tests on four faces of Fe and Ni, work functions were 0.25 to 1.0 eV too low, and Fe's mean surface energy matched measurement; other magnets' are untested."}, "notes": ["The slab was started in the crystal's magnetic order, and no other was tried at the face.", "The surface stress is rough: in our test on one face of a metal, it went from 0.8 to 1.9 N/m with the mesh and the thickness.", "The cut leaves half of one plane on each side, and a face that ends in a whole plane can have very different values.", "The cut breaks 26.4 Sc–Sc (3.15 to 3.29 Å), 15.9 Sc–P (2.75 to 2.84 Å) and 5.3 Sc–N (2.19 Å) bonds per nm², for the two new faces together.", "The slab is bare and stoichiometric. A learned potential (PET-OMat) chose its cut and starting positions, from which r²SCAN relaxed it. A reconstruction may have been missed, and no other thickness was tried."], "caution": "The crystal's structure or ground state is in some doubt; see the notes after the results.", "values": {"surface_energy_J_per_m2": 1.56, "work_function_eV": 3.31, "tensile_surface_stress_averaged_over_directions_N_per_m": 0.7, "outer_atoms_move_out_from_slab_middle_A": {"Sc": -0.06, "P": -0.26}}, "structure": {"cell": {"a": 3.464, "b": 10.921, "c": 8.338}, "sites": [["Sc", "4c", 0, 0.0616, 0.25], ["Sc", "8f", 0, 0.3715, 0.0528], ["P", "4c", 0, 0.7466, 0.25], ["N", "4a", 0, 0, 0]], "relaxed_in": "r²SCAN", "starting_structure": "a calculated one, made by putting other elements into a structure from the Materials Project or the Crystallography Open Database and relaxing it with the learned potential PET-OMat", "slab": {"atoms": 40, "thickness_A": 16.7, "surface_cell": {"a": 3.46, "b": 10.92, "gamma": 90.0}}}, "ground_state": {"method": "r²SCAN", "program": "dft", "energy_above_hull_meV_per_atom": 49, "magnetic_order": "ferromagnetic", "kind_of_order_is_decided_in_this_method": false}, "notes_on_the_results": {"notes": ["Another cut of this face gives 1.53 J/m², as the mean of its two sides.", "The remaining notes are on the crystal's structure and ground state.", "The magnetic order is undecided, since the lowest states are too close to rank with confidence. DFT often gives a metal weak moments that the real one lacks, so this one's may not be real."]}, "run_times": {"this_property": ["The learned potential PET-OMat, first guess at the structure, which DFT may not use (10 atoms): 10 s on 4 vCPUs (AMD EPYC).", "The learned potential PET-OMat, screening and relaxations of candidate slabs, 3 runs (at most 96 atoms): from 25 s (1 face) to 2.1 min (14 faces) on 16 vCPUs, summing to 3.1 min.", "r²SCAN relaxation in a fixed cell, 4 runs (spin-polarised, cell with vacuum): from 71 s (50 atoms, 25 k-points, 5 steps) to 5.2 min (40 atoms, 44 k-points, 6 steps) on 16 vCPUs, summing to 12 min.", "r²SCAN single point, 8 runs (spin-polarised): from 48 s (10 atoms, 1,456 k-points) to 5.6 min (20 atoms, 256 k-points, cell with vacuum) on 16 vCPUs, summing to 21 min.", "Together these used 9.6 vCPU-hours.", "These runs were for 4 cuts of its faces together."]}}